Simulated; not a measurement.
{"formula": "La3Cu3Bi4", "space_group": "I-43d", "property": "point defect", "of": {"defect": "Mg on Cu's site"}, "method": {"name": "r²SCAN+rVV10 supercell at one k-point, searched from several starting structures in PBEsol, corrected for its size, and set against HSE06's band edges", "program": "VASP 6.6.1, with our DFT code for the band edges and the permittivity, and pydefect 0.10.1 for the correction", "known_error": "Twenty donors' levels were 0.15 eV from measured ones on average, but the seven deeper than 0.1 eV were 0.4 off and the worst 1.4; formation energies were 0.5 eV off for Schottky and Frenkel pairs, nearly all in halides, and a like calculation of neutral oxygen vacancies was 0.8 eV off."}, "notes": ["Only the nearest neighbours are listed, so longer bonds may be left out.", "The remaining notes are on the crystal's structure and ground state.", "The ground state's band edges weren't searched for again with spin–orbit coupling, so its gap with that may be too wide. The ground state's two gaps alone don't show whether spin–orbit coupling has inverted the bands.", "With spin–orbit coupling a gap in r²SCAN+rVV10 is usually too narrow, unless the bands are inverted, so it needn't be nearer the real one than the gap without."], "caution": "Some of these results are doubtful; see the notes after them.", "structure": {"cell": {"a": 10.024}, "sites": [["La", "12a", 0.375, 0, 0.25], ["Cu", "12b", 0.875, 0, 0.25], ["Bi", "16c", 0.0805, 0.0805, 0.0805]], "relaxed_in": "r²SCAN+rVV10", "starting_structure": "a calculated one from the Materials Project"}, "values": {"host_band_gap_eV": 0.54, "stable_charges": [1, 0], "transition_levels": [{"charges": "+1/0", "above_valence_band_eV": 0.53, "below_conduction_band_eV": 0.01, "kind": "shallow donor"}], "formation_energy_with_fermi_level_at_valence_band_top_eV": {"+1": 0.9, "0": 1.43}, "formation_energy_with_fermi_level_in_mid_gap_eV": 1.16, "growth_for_these_energies": {"favours_the_defect": "most", "chemical_potentials_from_elements_at_0_K_eV": {"Mg": -0.56, "Cu": 0.0}, "in_equilibrium_with": ["the phases into which the crystal would decompose, in its place", "elemental Cu", "solid LaBi₂ from our own calculations", "solid La₃Mg₂Bi₆ (structure by analogy)"]}}, "ground_state": {"method": "r²SCAN+rVV10", "program": "our DFT code", "energy_above_hull_meV_per_atom": 8, "magnetic_order": "none"}, "notes_on_the_results": {"notes": ["Charges from +1 to −1 were calculated, in a supercell of 60 atoms whose images lie 10.0 Å apart. There, at one mean-value k-point, away from Γ, VASP relaxed ten defect structures with PBEsol, and then, with r²SCAN+rVV10, the best at each charge that the defect held. A relaxation stops, often at its first step in the second functional, once it is predicted to gain under 4 meV more in the first or 8 meV in the second, and that gain is counted. One that runs out of steps may have up to 50 meV left. The size correction (after Kumagai and Oba) uses a static permittivity of 28, from our DFT code's perturbation theory with r²SCAN. That functional gives this crystal a direct gap of only 0.49 eV, so the permittivity is a rough one, from a coarse k-mesh that avoids the points of high symmetry.", "Aligned by the mean electrostatic potential, HSE06's valence-band top lies 0.10 eV below r²SCAN+rVV10's, and its conduction-band bottom level with r²SCAN+rVV10's, whose gap is 0.43 eV with the supercell's settings. These values leave out spin–orbit coupling, which narrows the ground state's gap by 0.21 eV. Unless it is said below, a deep level stays put while those edges move, so its depth changes by that edge's shift.", "The level (+1/0) is shallow: no deeper state of its electron was found by a search that began in PBEsol, and a hydrogen-like model with a calculated band mass of 0.3 free-electron masses binds it by under 0.01 eV.", "At a charge of +1, it has 4 Bi at 2.87 Å and 4 La at 3.21 Å, where Cu had 4 Bi at 2.79 Å and 4 La at 3.07 Å.", "These energies put the crystal 8 meV per atom above its competing phases of other formulas, which is within the functional's error, so it is taken as level with them, which narrows the chemical potentials' range or fixes them.", "Much of the conduction-band bottom lies on La, whose 4f levels r²SCAN+rVV10 misplaces, so the defect's levels are less sure than usual. At a charge of −1 the extra electrons spread widely from each of the search's usual starting structures that settled in PBEsol, whose conduction band lies too low. So four distorted starting structures were relaxed again at a k-point where that band lies 0.27 eV higher. None gave a settled structure with those electrons localised in the gap. A DX centre isn't ruled out.", "The remaining notes are on the crystal's structure and ground state.", "In r²SCAN+rVV10, a gap as narrow as this crystal's is often half the real one, or less."]}, "run_times": {"this_property": ["Our DFT code, r²SCAN single point, 2 runs (20 atoms): 20 s (3×3×3 k-mesh) and 39 s (5×5×5 k-mesh) on 4 vCPUs (AMD EPYC).", "Our DFT code, r²SCAN single point with band energies (20 atoms, 4×4×4 k-mesh, bands at 20 k-points): 22 s on 16 vCPUs (AMD EPYC).", "Our DFT code, r²SCAN single point with band energies, 2 runs (20 atoms): 52 s (4×4×4 k-mesh, bands at 9 k-points) and 57 s (32 k-points, bands at 4 k-points) on 4 vCPUs.", "Our DFT code, HSE06 single point with band energies (20 atoms, 3×3×3 k-mesh, bands at 1 k-point): 3.3 min on 16 vCPUs (AMD EPYC).", "Our DFT code, r²SCAN DFPT permittivity and Born charges with their ground state (20 atoms, 3×3×3 k-mesh): 76 s on one H100 GPU.", "Our DFT code, r²SCAN DFPT Γ-point phonons with their ground state (20 atoms, 3×3×3 k-mesh): 2.3 min on one H100 GPU.", "pydefect, finite-size charge corrections, 9 runs: 2 to 3 s each on 4 vCPUs (AMD EPYC), summing to 22 s.", "Its runs, timed or not, include those on the perfect crystal, and any on an element, but not those behind its hull of competing phases."]}}